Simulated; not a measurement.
{"formula": "Mg2PdSn", "space_group": "P6_3/mmc", "property": "relaxed structure and formation energy", "method": {"name": "r²SCAN", "program": "dft", "known_error": "On alloys and other crystals with few anions or none in our tests, it missed measured formation enthalpies by 0.05 eV per atom and volumes by 1.5% on average. Its competing phases and elements may have used any of our builds. Put on one zero, their energies agreed within 0.13 meV per atom in nine of ten, but about one magnetic run in fifty ended in another state."}, "notes": ["A learned potential took the relaxation's first steps, and DFT finished it. No distortion of lower symmetry was looked for, except any that an order of spins or orbitals brings, so the crystal may be unstable against one.", "The values with spin–orbit coupling rest on a further run, with no atom moved. All the others leave it out.", "The hull is built from a list of measured and predicted phases of these elements, in the same method. Most of those were relaxed by a learned potential and then loosely by DFT, which in a few left the potential's cell as it was.", "In our tests the cohesive energies of 22 transition metals missed by 0.4 eV per atom on average, and a compound carries its elements' errors in proportion.", "The states at the Fermi level are averaged over about 0.1 eV.", "The formation energy is relative to hcp Mg, fcc Pd (ferromagnetic in r²SCAN, unlike the real metal; the moments lower that metal by about 10 meV per Pd atom) and grey Sn.", "r²SCAN puts grey tin, the reference for Sn, about 0.1 eV per atom too far below white tin, the metal (against the real difference in Mehl et al., arXiv:2010.07168). So a metal's formation energy can be about 0.1 eV too high for each Sn atom, as our fit to measured intermetallics also finds, with a wide scatter. That changes its energy above the hull only where elemental Sn is a competing phase."], "values": {"formation_energy_eV_per_atom": -0.452, "energy_above_hull_meV_per_atom": 33, "cohesive_energy_eV_per_atom": 3.15, "band_gap_eV": 0.0, "states_at_fermi_level_per_eV_per_atom": 0.21, "unenhanced_sommerfeld_coefficient_mJ_per_K2_per_mol_of_atoms": 0.5, "density_g_per_cm3": 5.77, "volume_Å3_per_atom": 19.71, "magnetic_order": "none", "formation_energy_with_spin_orbit_eV_per_atom": -0.45, "band_gap_with_spin_orbit_eV": 0.0, "states_at_fermi_level_with_spin_orbit_per_eV_per_atom": 0.21, "dimensions_of_bonding": 3, "is_polar": false, "nearest_neighbours_Å": {"Pd–Sn": 2.67, "Mg–Pd": 2.79}, "neighbours": {"Mg": "4 Pd (1 at 2.79 and 3 at 3.05 Å), 4 Mg (1 at 2.96 and 3 at 2.97 Å) and 3 Sn at 3.05 Å", "Pd": "3 Sn at 2.67 Å and 8 Mg (2 at 2.79 and 6 at 3.05 Å)", "Sn": "3 Pd at 2.67 Å and 6 Mg at 3.05 Å"}, "lowest_mixture_of_other_formulas": [{"formula": "Mg2Sn", "space_group": "Fm-3m", "share_of_atoms": 0.45, "formation_energy_eV_per_atom": -0.26, "structure_is_from": "the Materials Project"}, {"formula": "Mg2Pd3Sn2", "space_group": "R3m", "share_of_atoms": 0.35, "formation_energy_eV_per_atom": -0.64, "structure_is_from": "OQMD"}, {"formula": "MgPd", "space_group": "Pm-3m", "share_of_atoms": 0.2, "formation_energy_eV_per_atom": -0.717, "structure_is_from": "the Materials Project"}], "energy_above_that_mixture_meV_per_atom": 33}, "structure": {"cell": {"a": 4.618, "c": 8.534}, "sites": [["Mg", "4f", "1/3", "2/3", 0.5767], ["Pd", "2c", "1/3", "2/3", 0.25], ["Sn", "2b", 0, 0, 0.25]], "relaxed_in": "r²SCAN", "before_relaxation": {"source": "a calculated one from the Alexandria database", "space_group": "P6_3/mmc", "cell": {"a": 4.652, "c": 8.59}, "sites": [["Mg", "4f", "1/3", "2/3", 0.5751], ["Pd", "2c", "1/3", "2/3", 0.25], ["Sn", "2b", 0, 0, 0.25]]}}, "notes_on_the_results": {"notes": ["Another structure of this formula, one from Alexandria in space group P4/mmm, lies 39 meV per atom above the crystal.", "No moments survive from a start with parallel spins."]}, "run_times": {"relaxation_and_ground_state": ["The learned potential PET-MAD, first guess at the structure, which DFT may not use (8 atoms): 17 s on 4 vCPUs (AMD EPYC).", "r²SCAN single point, 4 runs (8 atoms): from 9 s (75 k-points, spin-polarised) to 12 s (726 k-points) on 4 vCPUs (AMD EPYC), summing to 42 s.", "r²SCAN relaxation (8 atoms, 320 k-points, 5 steps): 13 s on 4 vCPUs (AMD EPYC).", "r²SCAN relaxation (8 atoms, 726 k-points, 5 steps): 11 s on 16 vCPUs (AMD EPYC).", "r²SCAN single point with band energies (8 atoms, 405 k-points, bands at 128 k-points): 18 s on 4 vCPUs (AMD EPYC).", "r²SCAN single point with density of states (8 atoms, 196 k-points, 1,568-point k-mesh for the density of states): 17 s on 4 vCPUs (AMD EPYC).", "r²SCAN+SOC single point with density of states (8 atoms, 196 k-points, 1,568-point k-mesh for the density of states): 16 s on 16 vCPUs (AMD EPYC).", "Together these used 14 vCPU-minutes."]}}